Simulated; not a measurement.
{"formula": "TmCrTeO6", "space_group": "P-31c", "property": "Bader charges", "method": {"name": "r²SCAN+U (U = 1 eV on Cr), with Bader's analysis of the density", "program": "our DFT code", "known_error": "In our tests on ten compounds of lanthanides with 4f in the core, our DFT code's charge on the lanthanide was 0.03 to 0.08 e higher than VASP's, and no other element's differed by more."}, "notes": ["A Bader charge is not an oxidation state: in a salt it's usually smaller, and in an alloy it also counts how the atoms share the space.", "Our own script averages the atoms' charges, and gives any maximum of the density on a bond between two like atoms of a non-metal or metalloid to those atoms.", "The values leave out spin–orbit coupling.", "The remaining notes are on the crystal's structure and ground state.", "Tm is calculated as trivalent, with its 4f electrons held in the core, so their moment and levels are left out. Its PAW file is pslibrary's, regenerated with an added f projector that was set by agreement with VASP.", "Tm's empty 4f level may really lie below the conduction band, and narrow the gap.", "In our tests on oxides, the gap in r²SCAN with a U missed measured ones by 0.5 eV on average, and was about as often too wide as too narrow.", "The ground state's values with spin–orbit coupling are our DFT code's without it, plus the changes that VASP finds in r²SCAN+U, since our DFT code can't add it with our PAW files that hold 4f electrons in the core.", "r²SCAN+U can choose the wrong magnetic order, or give one to a crystal that really has none."], "caution": "The crystal's structure or ground state is in some doubt; see the notes after the results.", "values": {"mean_charges_e": {"Tm": 2.32, "Cr": 1.89, "Te": 3.44, "O": -1.28}, "mean_basin_volumes_Å3": {"Tm": 12.6, "Cr": 7.6, "Te": 8.3, "O": 13.1}}, "structure": {"cell": {"a": 5.102, "c": 9.535}, "sites": [["Tm", "2b", 0, 0, 0], ["Cr", "2c", "1/3", "2/3", 0.25], ["Te", "2d", "2/3", "1/3", 0.25], ["O", "12i", 0.009, 0.3621, 0.6384]], "relaxed_in": "r²SCAN+U (U = 1 eV on Cr)", "starting_structure": "a calculated one from the Materials Project"}, "ground_state": {"method": "r²SCAN+U", "program": "our DFT code", "energy_above_hull_meV_per_atom": 0, "magnetic_order_without_4f_moments": "antiferromagnetic"}, "notes_on_the_results": {"notes": ["The remaining notes are on the crystal's structure and ground state.", "Learned potentials relaxed some other structures of this formula and put them higher, and DFT didn't calculate them, so one may still be lower."]}, "run_times": {"this_property": ["Our DFT code, r²SCAN+U single point with Bader charges (36 atoms, 128 k-points, spin-polarised): 72 s on 16 vCPUs (AMD EPYC)."]}}